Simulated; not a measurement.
{"formula": "NaCuF3", "space_group": "P2_1/c", "property": "magnetic ground state among collinear orders", "method": {"name": "r²SCAN", "program": "dft", "known_error": "On insulators without a U in our tests, it told rightly whether a magnet has a net moment or is an antiferromagnet in 124 of 135, missed measured ordered moments by 0.4 μB on average, and gave an order to 9 of 22 that really have none. Its competing phases and elements may have used one too. Put on one zero, their energies agreed within 0.13 meV per atom in nine of ten, but about one magnetic run in fifty ended in another state."}, "notes": ["The moments are spins alone, and a site's is that within a sphere whose radius is about 0.4 of its atom's shortest bond.", "A label such as Cu1 counts that element's sites, in the structure's order."], "caution": "Some of these results are doubtful; see the notes after them.", "values": {"magnetic_order": "antiferromagnetic", "kind_of_order_is_decided_in_this_method": true, "net_moment_μB_per_formula_unit": 0.0, "site_moments_μB": {"Cu1": [0.76, -0.76], "Cu2": [0.71, -0.71], "F1": [0.03, -0.03], "F2": [0.04, -0.04], "F3": [0.06, -0.06]}, "list_of_orders": [{"order": "the ground state's order (spins opposed in all of the Cu1–Cu2 pairs at 3.83 Å, none at 3.97 Å and none of the Cu1–Cu1 pairs at 5.31 Å)", "energy_meV_per_magnetic_atom": -12.7}, {"order": "spins opposed in half of the Cu1–Cu2 pairs at 3.83 Å, half at 3.97 Å and all of the Cu1–Cu1 pairs at 5.31 Å", "energy_meV_per_magnetic_atom": -10.0}, {"order": "spins opposed in half of the Cu1–Cu2 pairs at 3.83 Å, none at 3.97 Å and none of the Cu1–Cu1 pairs at 5.31 Å", "energy_meV_per_magnetic_atom": -9.8}, {"order": "spins opposed in all of the Cu1–Cu2 pairs at 3.83 Å, all at 3.97 Å and none of the Cu1–Cu1 pairs at 5.31 Å", "energy_meV_per_magnetic_atom": -4.1}, {"order": "parallel spins", "energy_meV_per_magnetic_atom": 0}]}, "structure": {"cell": {"a": 5.319, "b": 5.525, "c": 9.337, "beta": 121.98}, "sites": [["Na", "4e", 0.2164, 0.0626, 0.7388], ["Cu", "2a", 0, 0, 0], ["Cu", "2d", 0.5, 0, 0.5], ["F", "4e", 0.1378, 0.2098, 0.4502], ["F", "4e", 0.2183, 0.6898, 0.4321], ["F", "4e", 0.3873, 0.0421, 0.2755]], "relaxed_in": "r²SCAN", "starting_structure": "a calculated one from the Materials Project"}, "ground_state": {"method": "r²SCAN", "program": "dft", "energy_above_hull_meV_per_atom": 0}, "notes_on_the_results": {"notes": ["By their coarse meshes of k-points, the list's energies can be several meV off.", "In a separate calculation of its elastic constants at 0 K, a strain lowered the structure's energy, so it came out mechanically unstable. These values are for it undistorted.", "Spins are opposed in all of the Cu1–Cu2 pairs at 3.83 Å and in none at 3.96 Å. The spins form alternating (010) layers, 2.8 Å apart. The pairs that F bridges at over 140° are Cu–F–Cu at 3.83 Å (143 to 147°), all opposed; and Cu–F–Cu at 3.96 Å (144°), all parallel.", "This is the lowest state found from 20 collinear starts. The list's distances and energies, per Cu, are from rougher runs with fewer k-points, on the structure relaxed from parallel spins. With the two compared states relaxed and with the full k-points, this state lies 13.8 meV per Cu below parallel spins. The list leaves out further states, from −8.8 up.", "Without a U, the gap in r²SCAN of a compound with moments on an open d shell can be several times too narrow."]}}